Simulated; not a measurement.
{"formula": "CdSb", "space_group": "Pbca", "property": "relaxed structure and ground state", "method": {"name": "r²SCAN", "program": "VASP 6.6.1", "in_general": "The crystal is relaxed with density functional theory in VASP, a plane-wave PAW code, using r²SCAN, a meta-GGA functional, with spin. DFT starts from a learned potential's guess (PET-MAD or PET-OMat) where that lies near the starting structure, and from the starting structure too where the guess goes far. A few collinear magnetic orders are tried wherever a moment survives, and the relaxation keeps the starting symmetry unless such an order lowers it. All this is at 0 K, for perfectly ordered crystals, without zero-point energy, spin–orbit coupling, a Hubbard U or long-range dispersion forces. VASP gives the energies, forces and stresses, and our own optimiser moves the atoms and the cell, with the stress corrected for the finite cutoff."}, "values": {"volume_Å3_per_atom": 29.44, "density_g_per_cm3": 6.6, "formation_energy_eV_per_atom": -0.109, "cohesive_energy_eV_per_atom": 1.91, "band_gap_eV": 0.34, "least_direct_gap_eV": 0.57, "magnetic_order": "none"}, "structure": {"cell": {"a": 6.556, "b": 8.31, "c": 8.647}, "sites": [["Cd", "8c", 0.0465, 0.1193, 0.1336], ["Sb", "8c", 0.1383, 0.5746, 0.8973]], "relaxed_in": "r²SCAN", "starting_structure": "a measured one from the Crystallography Open Database", "before_relaxation": {"space_group": "Pbca", "cell": {"a": 6.471, "b": 8.253, "c": 8.526}, "sites": [["Cd", "8c", 0.044, 0.119, 0.128], ["Sb", "8c", 0.136, 0.572, 0.892]]}}, "measured": ["Measured at an unlisted temperature: a = 6.471 Å, b = 8.253 Å and c = 8.526 Å (Wyckoff, Crystal Structures, volume 1, 1963; COD 9008881). The relaxed volume is 3.5% larger. In the measured cell, the relaxed fractional coordinates put every atom within 0.06 Å of its measured place."], "notes_on_the_results": {"notes": ["Relaxed CdSb: space group Pbca, 16 atoms in the primitive cell, 29.44 Å³ per atom, 6.60 g/cm³", "Neighbours: Cd has 4 Sb at 2.83 to 3.14 Å and 1 Cd at 3.10 Å. Sb has 1 Sb at 2.82 Å and 4 Cd at 2.83 to 3.14 Å.", "Formation energy: −0.109 eV per atom, from hcp Cd (space group P6_3/mmc) and rhombohedral Sb (space group R-3m).", "Cohesive energy: 1.91 eV per atom, from free atoms. The elements' own are Cd 1.07, Sb 2.53.", "Magnetism: no moments survive from a start with parallel spins.", "Band gap (r²SCAN): 0.34 eV, indirect, from a point near k = (0.43, 0, 0) to a point near k = (0.28, 0.23, 0.13). At their nearest, the two edges' k-points lie 0.25 Å⁻¹ apart. The least direct gap is 0.57 eV, at a point near k = (0.47, 0, 0). Here k is in the reciprocal axes of the conventional cell."]}, "run_times": {"this_calculation": ["VASP, r²SCAN single point (16 atoms, 3×3×3 k-mesh, spin-polarised, light settings): 11 min on 4 vCPUs (AMD EPYC).", "VASP, r²SCAN single point, 2 runs (16 atoms): 3.9 min (54 k-points) and 5.2 min (64 k-points) on 16 vCPUs.", "The learned potential PET-OMat, finite-difference Hessian to precondition DFT's relaxation (16 atoms): 15 s on 4 vCPUs (AMD EPYC).", "VASP, r²SCAN relaxation (16 atoms, 24 k-points, 4 steps): 7.0 min on 16 vCPUs (AMD EPYC).", "VASP, r²SCAN single point with band energies (16 atoms, 54 k-points, bands at 163 k-points): 28 min on 16 vCPUs (Intel Xeon).", "Together these used 13 vCPU-hours."]}}